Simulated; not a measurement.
{"molecule": "AlF3(py)", "what": "The cross section and rate for the ionisation of trifluoro(pyridine)aluminium by electrons, with its polarisability, in the gas", "formula": "C5H5AlF3N", "ligands": {"py": "pyridine"}, "about": "Each species is calculated as one molecule in vacuum, in its lowest form found. Molecules are chosen to fill series, and some have never been made.", "series": ["The ions of MF3(py), in the gas", "The ions of Al(py)X3, in the gas", "The ions of AlF3L (L neutral), in the gas"], "method": {"structure": "The lowest form found of the neutral, a singlet, from starts that the learned potential OrbMol-v2 proposed. It was relaxed in ωB97X-D3(BJ), in PySCF.", "cross_section": "The binary-encounter-Bethe (BEB) model of Kim and Rudd (Phys. Rev. A 50, 3954), a formula with no fitted constant, on the binding and kinetic energies of Hartree–Fock orbitals from PySCF 2.15.1. Those are in def2-TZVP. The level with the largest share (100%) of the orbital that ωB97X-D3(BJ)'s ion lacks is moved to ωB97M-V's vertical ionisation energy, as is any that lies above that, and the others keep Hartree–Fock's energies, which are often too deep. The rates depend strongly on those levels, so they're rougher than the peak. It's the total over all the ions that a collision gives, but leaves out excitation followed by autoionisation. Orbitals of like energies are listed together. Atoms beyond Ne have that basis uncontracted, and SBKJC core potentials, after Huo and Kim (Chem. Phys. Lett. 319, 576). Ionisation from those cores is left out.", "on_G₀W₀'s_levels": "The same sum, on ωB97X-D3(BJ)'s orbitals in that basis, with their binding energies from PySCF's G₀W₀ (density-fitted, by analytic continuation), and with no level moved. Each estimates a band of the photoelectron spectrum, without spin–orbit coupling, though beyond about 20 eV a real band often breaks up into satellites. Levels that DFT puts deeper than 40 eV only keep DFT's energies, and are marked so. A level's make-up is Löwdin's, in the free atoms' orbitals.", "dipole_and_polarisability": "ωB97M-V without its VV10 term, in PySCF, with all electrons in x2c-TZVPPall and diffuse functions. The polarisability is the electronic part alone, from the dipole in small static fields."}, "checks_against_measurements": ["On 13 measured peak cross sections of main-group molecules (etchants, CO2 and halides of Si, Ga, Ge and Sn), BEB on Hartree–Fock's levels is off by a mean of 1.54 Å² (20.6%), and it misses the limits that were set beforehand (20% in values, 50% in their differences, and 85% of those with the right sign). Its mean signed error is -9.8%, and its largest is 3.71 Å². Its differences between related molecules are 38% off, and 10 of the 11 that are clearly not zero have the right sign. On those 13, BEB on G₀W₀'s levels is off by 22.7%, and misses the limits too. On 7 more (alcohols, oxides of nitrogen and C2H2), which are too few to judge, the two are off by 12.5% and 20.6%, or 16.1% and 19.5% with a rough value for SiMe4.", "The rates, and the cross sections away from the peak, aren't checked.", "On 240 measured photoelectron bands up to 20 eV, of 50 small closed-shell molecules with no metal (matched in order), G₀W₀ is off by a mean of 0.24 eV (1.6%) and at most 1.0 eV, which passes the limit of 3% that was set beforehand. On 58 measured first bands of closed shells, many with heavy atoms, G₀W₀ is off by a mean of 0.15 eV (1.3%) and at most 0.5 eV, which passes the limit of 3% that was set beforehand. Radicals' aren't checked.", "On 16 measured polarisabilities (of hydrides, halides, three metallocenes and OsO4), ωB97M-V is off by a mean of 0.31 Å³ (3.6%), which passes the limit of 6% that was set beforehand, as do its trends. It had no case like this one, so this counts as unchecked."], "vertical_ionisation_energy_eV": {"ωB97M-V": 10.98, "PBE0-D3(BJ)": 10.97, "r²SCAN-D4": 10.71, "B2GP-PLYP-D3(BJ)": 11.09, "CCSD(T)": 11.16}, "Hartree–Fock_orbitals_[binding_eV,kinetic_eV,electrons]": [[10.9, 28.9, 2, "moved to the ionisation energy"], [12.1, 32.6, 2], [14.3, 50.3, 2], [15.5, 52.5, 2], [15.6, 77.1, 4], [16.1, 76.7, 8], [16.6, 45.8, 2], [17.1, 78.4, 2], [17.2, 67.8, 2], [17.6, 54.7, 2], [17.8, 34.4, 2], [18.6, 55.3, 2], [19.1, 37.9, 2], [19.6, 42.3, 2], [21.3, 28.7, 2], [24.9, 42.4, 4], [29.7, 44.2, 2], [31.1, 44.1, 2], [36.3, 49.7, 2], [40.9, 103.9, 6], [307.9, 435.9, 10], [425.8, 601.8, 2], [713.4, 1013.4, 6]], "BEB_cross_section_Å²": {"12 eV": 0.114, "15 eV": 0.717, "20 eV": 2.94, "30 eV": 7.78, "50 eV": 12.8, "70 eV": 14.6, "100 eV": 15.0, "200 eV": 13.0, "500 eV": 8.11, "1000 eV": 5.05}, "its_peak": {"eV": 94, "Å²": 15.1}, "BEB_rate_coefficient_for_Maxwellian_electrons_m³_per_s": {"kT = 2 eV": {"value": 1.2e-16, "with_the_methods'_highest_and_lowest_ionisation_energies": [1.1e-16, 1.3e-16]}, "kT = 3 eV": {"value": 1.3e-15, "with_the_methods'_highest_and_lowest_ionisation_energies": [1.2e-15, 1.3e-15]}, "kT = 5 eV": {"value": 1.1e-14, "with_the_methods'_highest_and_lowest_ionisation_energies": [1.1e-14, 1.1e-14]}, "kT = 10 eV": {"value": 7.5e-14, "with_the_methods'_highest_and_lowest_ionisation_energies": [7.4e-14, 7.6e-14]}}, "on_G₀W₀'s_levels": {"G₀W₀_levels_[binding_eV,kinetic_eV,electrons,make-up]": [[11.1, 31.2, 2, "97% C 2p"], [12.0, 40.6, 2, "62% C 2p, 26% N 2p"], [13.0, 63.4, 2, "37% F 2p, 30% N 2p"], [13.5, 87.1, 2, "100% F 2p"], [13.9, 79.8, 4, "92% F 2p"], [14.3, 64.0, 2, "60% F 2p, 20% C 2p"], [14.3, 80.9, 4, "96% F 2p"], [14.5, 41.2, 2, "58% C 2p, 28% H 1s"], [15.2, 78.0, 4, "92% F 2p"], [15.4, 31.9, 2, "57% C 2p, 36% N 2p"], [16.0, 64.6, 2, "66% F 2p"], [16.4, 34.0, 2, "71% C 2p, 24% H 1s"], [16.7, 43.8, 2, "33% C 2p, 25% N 2p"], [17.5, 36.4, 2, "39% C 2p, 38% H 1s"], [17.7, 42.6, 2, "75% C 2p"], [19.4, 28.3, 2, "49% C 2p, 22% H 1s"], [22.1, 43.2, 4, "42% C 2p, 29% C 2s"], [25.7, 45.2, 2, "59% C 2s"], [26.7, 45.3, 2, "55% C 2s, 26% C 2p"], [30.9, 50.6, 2, "39% N 2s, 32% C 2s"], [35.2, 104.5, 6, "89% F 2s"], [281.7, 435.4, 10, "99% C 1s", "DFT's"], [394.5, 601.3, 2, "99% N 1s", "DFT's"], [671.8, 1012.9, 6, "100% F 1s", "DFT's"]], "BEB_cross_section_Å²": {"12 eV": 0.0988, "15 eV": 0.949, "20 eV": 4.18, "30 eV": 9.83, "50 eV": 15.4, "70 eV": 17.2, "100 eV": 17.5, "200 eV": 14.8, "500 eV": 9.19, "1000 eV": 5.7}, "its_peak": {"eV": 90, "Å²": 17.5}, "BEB_rate_coefficient_for_Maxwellian_electrons_m³_per_s": {"kT = 2 eV": 1.5e-16, "kT = 3 eV": 1.7e-15, "kT = 5 eV": 1.5e-14, "kT = 10 eV": 9.5e-14}, "agreement": "Its first level, at 11.06 eV, is 1% above ωB97M-V's vertical ionisation energy. Its peak is 16% above that on Hartree–Fock's levels, and its rate at kT = 3 eV is 34% above theirs."}, "in_ωB97M-V": {"dipole_moment_D": 8.67, "mean_polarisability_Å³": 12.3}, "atoms_in_ωB97X-D3(BJ)_Å": "Al 0.000 0.000 0.000; F 1.185 0.977 -0.642; F -0.271 0.202 1.633; F -1.321 -0.242 -0.988; C 1.529 -2.217 1.037; C 2.164 -3.453 1.042; C 2.055 -4.266 -0.086; C 1.308 -3.822 -1.177; C 0.701 -2.574 -1.106; N 0.820 -1.795 -0.021; H 1.563 -1.535 1.889; H 2.732 -3.767 1.920; H 2.546 -5.243 -0.113; H 1.191 -4.432 -2.075; H 0.093 -2.169 -1.918", "run_times": ["ωB97X-D3(BJ) relaxations of a neutral species, with its vibrations, and its single points in four functionals and with spin–orbit coupling, and its ions at that structure, its Hartree–Fock orbitals and its dipole in small fields, in PySCF (15 atoms): 720 s on 8 vCPUs (AMD EPYC).", "ωB97X-D3(BJ) single points of a neutral and its cation, with the neutral's Hartree–Fock orbitals and G0W0 levels, in PySCF (15 atoms): 179 s on 8 vCPUs (AMD EPYC)."]}